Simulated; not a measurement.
{"formula": "TlPaOS2", "space_group": "P4/mmm", "property": "Bader charges", "method": {"name": "r²SCAN, with Bader's analysis of the density", "program": "our DFT code", "known_error": "In our tests on over 100 crystals, our DFT code's and VASP's mean charges of an element differed by 0.01 e in the median, and by about 0.3 e at most, in perchlorates, where our DFT code's match a calculation with all the electrons."}, "notes": ["A Bader charge is not an oxidation state: in a salt it's usually smaller, and in an alloy it also counts how the atoms share the space.", "Our own script averages the atoms' charges, and gives any maximum of the density on a bond between two like atoms of a non-metal or metalloid to those atoms.", "The values leave out spin–orbit coupling.", "The remaining notes are on the crystal's structure and ground state.", "Few compounds of Pa have been made, so a missing competing phase is likelier than usual.", "The gap in r²SCAN is typically 20 to 30% too narrow, by our tests.", "With spin–orbit coupling a gap in r²SCAN is usually too narrow, so it needn't be nearer the real one than the gap without."], "structure": {"cell": {"a": 5.363, "c": 4.183}, "sites": [["Tl", "1a", 0, 0, 0], ["Pa", "1d", 0.5, 0.5, 0.5], ["O", "1c", 0.5, 0.5, 0], ["S", "2e", 0, 0.5, 0.5]], "relaxed_in": "r²SCAN", "starting_structure": "a calculated one from the Alexandria database"}, "values": {"mean_charges_e": {"Tl": 0.65, "Pa": 2.65, "O": -1.16, "S": -1.07}, "mean_basin_volumes_Å3": {"Tl": 29.5, "Pa": 17.7, "O": 15.4, "S": 28.8}}, "ground_state": {"method": "r²SCAN", "program": "our DFT code", "energy_above_hull_meV_per_atom": 0, "magnetic_order": "none"}, "run_times": {"this_property": ["Our DFT code, r²SCAN single point with Bader charges (5 atoms, 300 k-points): 16 s on 4 vCPUs (Intel Xeon)."]}}